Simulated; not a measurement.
{"conductor": "Pt (fcc)", "space_group": "Fm-3m (225)", "shape": "a free-standing (100) film", "atoms_in_the_bare_cut's_repeat": "Pt9", "nominal_thickness_nm_at_PBEsol's_lattice": 1.76, "series": ["The (100) films of Pt (fcc)", "Conductors' bare films of about 1.8 nm in thickness"], "about": "The ballistic conductance counts the channels that are open along the current, with the atoms at rest. It's the most that this perfect periodic structure could pass, with ideal contacts, and isn't a resistivity: a real line conducts far less once it's longer than a mean free path, and roughness can scatter its surface's states most.", "method": "Plane-wave PAW DFT in VASP, in PBEsol, r²SCAN, RPBE and PBEsol+SOC, at 450 eV, with the datasets Pt, about 15 Å of vacuum and no dipole correction. The structure is PBEsol's, and in r²SCAN and RPBE it's scaled evenly to that method's own bulk volume, without being relaxed again. PBEsol+SOC adds spin–orbit coupling to PBEsol's converged potential, without further self-consistency. The self-consistent run, which gives the work function, has a Gaussian smearing of 0.06 eV, and k-points that span 60 Å or more. In its fixed potential we took the bands and their slopes at 1377 k-points in PBEsol, on a mesh that is 3 times as fine near the Fermi level. Our own script then continued each level linearly across its cell of that mesh, found the chemical potential at 300 K, and averaged the number of open channels over the electrons' energies. The bulk's values are calculated likewise, along the same direction. The nominal thickness is that of a layer that holds the conductor's atoms at the bulk's mean volume for an atom. The excess energy is at 0 K, over as much of the bulk crystal as its atoms make. 1 fΩ m² is 10⁻¹⁵ Ω m², and one quantum is 77.5 µS.", "structure_found_by": "It's a flat cut through the crystal. It keeps PBEsol's bulk lattice along its plane, in the shortest repeat. PBEsol relaxed all its atoms, both as cut and from a shaken start with no symmetry. The shaken one ended no lower, to within 5 meV, so PBEsol then relaxed the other. Longer repeats and other packings weren't searched, so it needn't be the lowest form, and a real film might reconstruct or break up. PBEsol's relaxation has 0.1 eV of smearing, and k-points that span 40 Å or more. With those it also tried a start with parallel moments and one with mixed signs. No moment of 0.1 μB stayed that lowers the cell by 3 meV, so the final runs start with no spin.", "tests": "Our sums gave free electrons' exact conductance within 1% in one, two and three dimensions, but they can miscount at a node or a small gap, usually upwards, unless the mesh there is very fine. Several metals' bulk conductances are within about 1% of those that a second code, our DFT code, gave by another method, and CoSi's and CuAl2's within 3%. A finer mesh moved most tested bulks' by at most about 1%. In seven films, of Cu, Ru, Mo, NiAl, MoP, CoSi and NbAs, a cutoff of 600 eV, 5 Å more vacuum, denser k-points or a finer mesh for the bands moved r²SCAN's conductance by at most 1.1%, its excess energy by 0.4% and its work function by 0.03 eV (0.7%). ", "lab_check": "The conductance hasn't been checked against measurements. The work functions missed our check, on 24 clean faces of ten elements, in films of 1.5 nm or more, against Derry, Kern and Worth's recommended values (as arXiv:1902.07811 quotes them). On average r²SCAN's were 0.28 eV (5.9%) off, PBEsol's 0.20 eV (4.2%) and RPBE's 0.41 eV (8.7%), mostly too low, where our mark was 5%. Their changes between faces were 38 to 43% off, against a mark of 35%, though about 89% had the right sign.", "results": {"PBEsol": {"ballistic_conductance_along": {"[011]": {"in_quanta_of_2e2_over_h_per_nm_of_width": 37.2, "per_area_of_the_cross_section_per_fOhm_m2": 1.63, "the_bulk's_per_fOhm_m2": 2.14, "over_the_bulk's": 0.764, "quanta_with_the_chemical_potential_shifted_by_eV": {"-0.2": 39.1, "-0.1": 38.5, "+0.1": 32.8, "+0.2": 30.2}, "conductivity_over_the_bulk's_if_all_states_had_one_lifetime": 0.54}, "[001]": {"in_quanta_of_2e2_over_h_per_nm_of_width": 37.6, "per_area_of_the_cross_section_per_fOhm_m2": 1.65, "the_bulk's_per_fOhm_m2": 2.19, "over_the_bulk's": 0.755, "quanta_with_the_chemical_potential_shifted_by_eV": {"-0.2": 41.1, "-0.1": 39.4, "+0.1": 32.2, "+0.2": 29.2}, "conductivity_over_the_bulk's_if_all_states_had_one_lifetime": 0.54}}, "density_of_states_at_the_chemical_potential_per_eV_and_atom_of_the_conductor": 2.2, "the_bulk's_density_of_states": 2.0, "work_function_eV": 5.8, "excess_energy_eV_per_atom": 0.24, "excess_energy_per_nominal_surface_J_m2": 2.26}, "r²SCAN": {"lengths_scaled_by": 1.0068, "ballistic_conductance_along": {"[011]": {"in_quanta_of_2e2_over_h_per_nm_of_width": 35.7, "per_area_of_the_cross_section_per_fOhm_m2": 1.56, "the_bulk's_per_fOhm_m2": 2.03, "over_the_bulk's": 0.767, "quanta_with_the_chemical_potential_shifted_by_eV": {"-0.2": 38.3, "-0.1": 37.2, "+0.1": 31.5, "+0.2": 29.6}, "conductivity_over_the_bulk's_if_all_states_had_one_lifetime": 0.547}, "[001]": {"in_quanta_of_2e2_over_h_per_nm_of_width": 36.0, "per_area_of_the_cross_section_per_fOhm_m2": 1.57, "the_bulk's_per_fOhm_m2": 2.07, "over_the_bulk's": 0.761, "quanta_with_the_chemical_potential_shifted_by_eV": {"-0.2": 39.9, "-0.1": 37.8, "+0.1": 30.6, "+0.2": 28.3}, "conductivity_over_the_bulk's_if_all_states_had_one_lifetime": 0.547}}, "density_of_states_at_the_chemical_potential_per_eV_and_atom_of_the_conductor": 2.07, "the_bulk's_density_of_states": 1.97, "work_function_eV": 5.73, "excess_energy_eV_per_atom": 0.222, "excess_energy_per_nominal_surface_J_m2": 2.06}, "RPBE": {"lengths_scaled_by": 1.0189, "ballistic_conductance_along": {"[011]": {"in_quanta_of_2e2_over_h_per_nm_of_width": 35.9, "per_area_of_the_cross_section_per_fOhm_m2": 1.55, "the_bulk's_per_fOhm_m2": 2.01, "over_the_bulk's": 0.769, "quanta_with_the_chemical_potential_shifted_by_eV": {"-0.2": 38.2, "-0.1": 37.3, "+0.1": 31.2, "+0.2": 28.7}, "conductivity_over_the_bulk's_if_all_states_had_one_lifetime": 0.533}, "[001]": {"in_quanta_of_2e2_over_h_per_nm_of_width": 36.2, "per_area_of_the_cross_section_per_fOhm_m2": 1.56, "the_bulk's_per_fOhm_m2": 2.06, "over_the_bulk's": 0.758, "quanta_with_the_chemical_potential_shifted_by_eV": {"-0.2": 40.2, "-0.1": 38.2, "+0.1": 30.4, "+0.2": 27.6}, "conductivity_over_the_bulk's_if_all_states_had_one_lifetime": 0.533}}, "density_of_states_at_the_chemical_potential_per_eV_and_atom_of_the_conductor": 2.4, "the_bulk's_density_of_states": 2.21, "work_function_eV": 5.5, "excess_energy_eV_per_atom": 0.179, "excess_energy_per_nominal_surface_J_m2": 1.62}, "PBEsol+SOC": {"ballistic_conductance_along": {"[011]": {"in_quanta_of_2e2_over_h_per_nm_of_width": 29.7, "per_area_of_the_cross_section_per_fOhm_m2": 1.31, "the_bulk's_per_fOhm_m2": 1.76, "over_the_bulk's": 0.741, "quanta_with_the_chemical_potential_shifted_by_eV": {"-0.2": 30.9, "-0.1": 31.2, "+0.1": 27.7, "+0.2": 26.1}, "conductivity_over_the_bulk's_if_all_states_had_one_lifetime": 0.522}, "[001]": {"in_quanta_of_2e2_over_h_per_nm_of_width": 29.4, "per_area_of_the_cross_section_per_fOhm_m2": 1.29, "the_bulk's_per_fOhm_m2": 1.76, "over_the_bulk's": 0.735, "quanta_with_the_chemical_potential_shifted_by_eV": {"-0.2": 32.0, "-0.1": 31.4, "+0.1": 26.8, "+0.2": 25.2}, "conductivity_over_the_bulk's_if_all_states_had_one_lifetime": 0.522}}, "density_of_states_at_the_chemical_potential_per_eV_and_atom_of_the_conductor": 1.92, "the_bulk's_density_of_states": 1.74}}, "agreement_on_the_conductance_per_area": {"[011]": {"range_across_methods_as_percent_of_their_mean": 22, "it_is": "below the bulk's in every method"}, "[001]": {"range_across_methods_as_percent_of_their_mean": 23, "it_is": "below the bulk's in every method"}}, "inside_the_film": {"about": "In PBEsol. The shares of the conductance along [011] weigh each state by its projections on the atoms' spheres, which favour d orbitals.", "layers": 9, "spacings_of_the_top_layers_in_the_bulk_and_here_A": [[1.959, 1.903], [1.959, 1.943], [1.959, 1.956]], "percent_of_the_conductance_by_layer_from_the_top": [["Pt", 10.4], ["Pt", 11.3], ["Pt", 11.7], ["Pt", 11.0], ["Pt", 11.1], ["Pt", 11.0], ["Pt", 11.7], ["Pt", 11.3], ["Pt", 10.4]]}, "structure_in_PBEsol": {"repeat_A": [[2.7698, 0.0, 0.0], [0.0, 2.7698, 0.0]], "currents'_directions": {"[011]": [1.0, 0.0, 0.0], "[001]": [0.707, 0.707, 0.0]}, "atoms_A": [["Pt", 0.0, 0.0, 7.588], ["Pt", 1.385, 1.385, 9.49], ["Pt", 0.0, 0.0, 11.433], ["Pt", 1.385, 1.385, 13.389], ["Pt", 0.0, 0.0, 15.35], ["Pt", 1.385, 1.385, 17.311], ["Pt", 0.0, 0.0, 19.267], ["Pt", 1.385, 1.385, 21.21], ["Pt", 0.0, 0.0, 23.112]]}, "run_times": ["PBEsol relaxation of a bulk crystal, in VASP, 2 runs (1 atoms): 8 to 11 s each on 16 vCPUs (AMD EPYC).", "PBEsol bands of a bulk crystal, in VASP (1 atoms): 111 s on 16 vCPUs (AMD EPYC).", "r²SCAN relaxation of a bulk crystal, in VASP, 2 runs (1 atoms): 14 to 28 s each on 16 vCPUs (AMD EPYC).", "r²SCAN bands of a bulk crystal, in VASP (1 atoms): 319 s on 16 vCPUs (AMD EPYC).", "RPBE relaxation of a bulk crystal, in VASP, 2 runs (1 atoms): 6 to 22 s each on 16 vCPUs (AMD EPYC).", "RPBE bands of a bulk crystal, in VASP (1 atoms): 39 s on 16 vCPUs (AMD EPYC).", "PBEsol bands with spin–orbit coupling of a bulk crystal, in VASP (1 atoms): 564 s on 16 vCPUs (AMD EPYC).", "PBEsol relaxation of a film, in VASP, 3 runs (9 atoms): 50 to 504 s each on 16 vCPUs (AMD EPYC).", "PBEsol single point of a film, in VASP, 2 runs (9 atoms): 116 to 144 s each on 16 vCPUs (AMD EPYC).", "PBEsol bands of a film, in VASP (9 atoms): 1,902 s on 16 vCPUs (AMD EPYC).", "PBEsol single point of a bulk crystal, in VASP (1 atoms): 18 s on 16 vCPUs (AMD EPYC).", "r²SCAN bands of a film, in VASP (9 atoms): 3,604 s on 16 vCPUs (Intel Xeon).", "r²SCAN single point of a bulk crystal, in VASP (1 atoms): 30 s on 16 vCPUs (Intel Xeon).", "RPBE bands of a film, in VASP (9 atoms): 1,517 s on 16 vCPUs (AMD EPYC).", "RPBE single point of a bulk crystal, in VASP (1 atoms): 29 s on 16 vCPUs (AMD EPYC).", "PBEsol bands with spin–orbit coupling of a film, in VASP (9 atoms): 7,273 s on 16 vCPUs (AMD EPYC)."]}